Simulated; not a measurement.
{"formula": "Tl3CeSc2S6", "space_group": "C2/m", "property": "Bader charges", "method": {"name": "r²SCAN+rVV10, with Bader's analysis of the density", "program": "our DFT code", "known_error": "In our tests on over 100 crystals, our DFT code's and VASP's mean charges of an element differed by 0.01 e in the median, and by about 0.3 e at most, in perchlorates, where our DFT code's match a calculation with all the electrons."}, "notes": ["A Bader charge is not an oxidation state: in a salt it's usually smaller, and in an alloy it also counts how the atoms share the space.", "Our own script averages the atoms' charges, and gives any maximum of the density on a bond between two like atoms of a non-metal or metalloid to those atoms.", "The values leave out spin–orbit coupling.", "The remaining notes are on the crystal's structure and ground state.", "r²SCAN leaves the 4f electron of trivalent Ce at the Fermi level, which can make an insulator a metal. A partly filled 4f shell has several states in r²SCAN, and a calculation can end in one that is up to 0.1 eV per atom above the lowest.", "Beside the open 4f shell of trivalent Ce, Eu or Yb, the gap in r²SCAN+rVV10 usually opens at the 4f levels, and was 4 to 8 times too narrow in our tests on five oxides.", "With spin–orbit coupling a gap in r²SCAN+rVV10 is usually too narrow, so it needn't be nearer the real one than the gap without.", "r²SCAN+rVV10 can choose the wrong magnetic order, or give one to a crystal that really has none."], "caution": "The crystal's structure or ground state is in some doubt; see the notes after the results.", "structure": {"cell": {"a": 6.793, "b": 11.73, "c": 7.744, "beta": 106.91}, "sites": [["Tl", "2a", 0, 0, 0], ["Tl", "4g", 0, 0.3384, 0], ["Ce", "2d", 0, 0.5, 0.5], ["Sc", "4h", 0, 0.1666, 0.5], ["S", "4i", 0.2066, 0, 0.6913], ["S", "8j", 0.2443, 0.3213, 0.6971]], "relaxed_in": "r²SCAN+rVV10", "starting_structure": "a calculated one from the Alexandria database"}, "values": {"mean_charges_e": {"Tl": 0.61, "Ce": 1.86, "Sc": 1.87, "S": -1.24}, "mean_basin_volumes_Å3": {"Tl": 28.7, "Ce": 19.8, "Sc": 10.4, "S": 28.1}}, "ground_state": {"method": "r²SCAN+rVV10", "program": "our DFT code", "energy_above_hull_meV_per_atom": 20, "magnetic_order": "ferromagnetic", "kind_of_order_is_decided_in_this_method": false}, "notes_on_the_results": {"notes": ["The remaining notes are on the crystal's structure and ground state.", "The magnetic order is undecided, since the lowest states are too close to rank with confidence."]}, "run_times": {"this_property": ["Our DFT code, r²SCAN+rVV10 single point with Bader charges (12 atoms, 192 k-points, spin-polarised): 85 s on 16 vCPUs (Intel Xeon)."]}}